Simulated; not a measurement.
{"formula": "Li3TaO4", "space_group": "C2/c", "property": "point defect", "of": {"defect": "interstitial O"}, "method": {"name": "HSE06 supercell at one k-point, with the atoms held where r²SCAN left them after a search in PBEsol, and corrected for its size", "program": "VASP 6.6.1, with our DFT code for the band gap and the permittivities, and pydefect 0.10.1 for the correction", "known_error": "This sort of defect wasn't checked systematically, but donors' levels deeper than 0.1 eV were 0.3 eV from measured ones on average, and anion vacancies' 0.5 eV."}, "notes": ["Charges from +2 to −2 were calculated, in a supercell of 128 atoms whose images lie 9.3 Å apart. There, at one mean-value k-point, away from Γ, VASP relaxed 16 defect structures with PBEsol, and then, with r²SCAN, the best at each charge that the defect held. A relaxation stops, often at its first step in the second functional, once it is predicted to gain under 4 meV more in the first or 8 meV in the second, and that gain is counted. One that runs out of steps may have up to 50 meV left. The size correction (after Kumagai and Oba) uses a static permittivity of 14 to 21 by axis.", "Each charge's spin was chosen in PBEsol, at a k-point that splits degenerate levels, so a higher one may be the true one. Only its likeliest places were calculated, so a lower one may have been missed. Only the nearest neighbours are listed, so longer bonds may be left out.", "The remaining notes are on the crystal's structure and ground state.", "In a wide-gap oxide of Ti, V, Nb, Ta, Mo or W, the gap in r²SCAN is typically 0 to 15% below the measured edge of absorption, by our tests."], "caution": "Some of these results are doubtful; see the notes after them.", "values": {"host_band_gap_eV": 6.21, "stable_charges": [2, 1, 0, -2], "transition_levels": [{"charges": "+2/+1", "above_valence_band_eV": 0.57, "below_conduction_band_eV": 5.64}, {"charges": "+1/0", "above_valence_band_eV": 1.18, "below_conduction_band_eV": 5.03}, {"charges": "0/-2", "above_valence_band_eV": 3.88, "below_conduction_band_eV": 2.33}]}, "structure": {"cell": {"a": 8.478, "b": 8.494, "c": 9.28, "beta": 117.06}, "sites": [["Li", "8f", 0.0413, 0.1023, 0.1251], ["Li", "8f", 0.1809, 0.3767, 0.3637], ["Li", "8f", 0.1869, 0.1186, 0.8862], ["Ta", "8f", 0.0796, 0.3583, 0.6248], ["O", "8f", 0.0578, 0.3904, 0.1126], ["O", "8f", 0.0606, 0.1372, 0.6179], ["O", "8f", 0.1657, 0.3762, 0.8625], ["O", "8f", 0.1956, 0.1249, 0.3678]], "relaxed_in": "r²SCAN", "starting_structure": "a measured one from the Crystallography Open Database"}, "ground_state": {"method": "r²SCAN", "program": "our DFT code", "energy_above_hull_meV_per_atom": 0, "magnetic_order": "none"}, "notes_on_the_results": {"notes": ["VASP then ran HSE06 on five of the defect's structures and on the perfect cell, with the atoms held. Those are the states that were stable in r²SCAN or might become so, and the hybrid hasn't tested any other charge. The valence-band top is the perfect cell's highest level, moved by r²SCAN's step from its k-point to the true top, and the gap of 6.2 eV is HSE06's by our DFT code. These values leave out spin–orbit coupling, which narrows the ground state's gap by 0.05 eV.", "As the Fermi level rises through the gap, the defect's charge goes from +2 to +1, then 0, then −2. (+2/+1) lies 0.57 eV above the valence-band top and 5.64 eV below the conduction-band bottom. (+1/0) lies 1.18 eV above the valence-band top and 5.03 eV below the conduction-band bottom. (0/−2) lies 3.88 eV above the valence-band top and 2.33 eV below the conduction-band bottom. It takes more than one electron at once (negative U), and there the charge −1 lies 0.28 eV higher.", "Counting from the valence-band top, the study from r²SCAN's energies, in the same gap, has (+2/+1) at 0.43 eV; (+1/0) at 1.27 eV; (0/−2) at 3.87 eV.", "At a charge of −2, it has 2 Li at 1.79 to 1.86 Å and 2 Ta at 2.00 Å. At a charge of 0, it has 1 O at 1.49 Å. At a charge of +1, with one unpaired electron and 84% of the atoms' spin on two O, it has 1 O at 1.35 Å. At a charge of +2, it has 2 O at 1.44 to 1.51 Å.", "At a charge of +1, HSE06 leaves a force of 1.3 eV/Å, net of any in the perfect cell, on an atom, so that state might gain up to some tenths of an eV by relaxing.", "In the study in r²SCAN, the last hole at a charge of +2 is bound hardly more deeply, if at all, than one that traps itself in the perfect crystal, which gains 0.82 eV with its self-interaction avoided. So it may belong or pass to the host, and that charge may not be stable. In such a compound of Ta, HSE06's gap may be too wide as well as too narrow, and the levels' depths err with it."]}, "run_times": {"this_property": ["Our DFT code, r²SCAN single point (32 atoms, 32 k-points): 11 s on 4 vCPUs (AMD EPYC).", "Our DFT code, HSE06 single point with band energies (32 atoms, 18 k-points, bands at 3 k-points): 64 s on 16 vCPUs (AMD EPYC).", "Our DFT code, r²SCAN single point with band energies (32 atoms, 72 k-points, bands at 4 k-points): 7 s on 16 vCPUs (AMD EPYC).", "Our DFT code, r²SCAN DFPT Γ-point phonons, permittivity and Born charges with their ground state (32 atoms, 32 k-points, further k-points of its own for the field's response): 52 s on 16 vCPUs (AMD EPYC).", "pydefect, finite-size charge corrections, 19 runs: 2 to 4 s each on 4 vCPUs, summing to 48 s.", "Its runs, timed or not, include those on the perfect crystal, and the semilocal search for the defect's structures."]}}